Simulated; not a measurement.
{"formula": "Ni3Si", "space_group": "Pm-3m", "property": "dilute substitutional solute", "of": {"solute": "P"}, "method": {"name": "r²SCAN supercell, relaxed in a fixed cell and corrected for its strain", "program": "dft", "known_error": "In pure non-magnetic metals, plain r²SCAN missed 22 measured heats of solution by 0.13 eV on average and up to 0.5, 32 changes of volume by 0.6 Å³ and up to 3.8, with transition metals' the worst, and 18 bindings with a vacancy by 0.07 eV and up to 0.2, and all three heats at saturation were 0.3 to 0.7 eV too high; no compound was checked."}, "notes": ["One atom of P took the place of one of Si or Ni in a supercell of 64 atoms that repeats every 9.8 Å, and the atoms were relaxed in the fixed cell. Each of two unlike sites was calculated."], "caution": "The crystal's structure or ground state is in some doubt; see the notes after the results.", "structure": {"cell": {"a": 3.464}, "sites": [["Ni", "3c", 0, 0.5, 0.5], ["Si", "1a", 0, 0, 0]], "relaxed_in": "r²SCAN", "starting_structure": "a calculated one from the Materials Project"}, "values": {"replaces": "Si", "heat_of_solution_from_its_element_eV": -1.08, "chemical_potential_of_the_replaced_atom_for_that_heat_from_its_element_eV": -1.75, "heat_of_solution_at_saturation_eV": 0.67, "change_of_volume_Å3_per_solute_atom": -0.4}, "ground_state": {"method": "r²SCAN", "program": "dft", "energy_above_hull_meV_per_atom": 0, "magnetic_order": "none"}, "notes_on_the_results": {"notes": ["Its heat of solution on Si is −1.08 eV, counted from black P (space group Cmce; measured enthalpies usually start from red P or else from white P, which lies higher), so dissolving it gives off heat. That is for the growth of the host that favours the solute most, with a chemical potential, counted from the element at 0 K, of −1.75 eV for Si, in equilibrium with elemental Ni. The heat would be 0.56 eV on Ni, in the growth that favours each. So those differences needn't be site preferences. The P prefers the site of Si to that of Ni by 1.80 eV where the host is grown poorest in Si, and the site of Si to that of Ni by 1.16 eV where it is poorest in Ni. At saturation the heat on Si is 0.67 eV, with chemical potentials, counted from the elements at 0 K, of −1.70 eV for P and −1.69 eV for Si, in equilibrium with solid Ni₃P from the Materials Project. The higher the heat at saturation, the less dissolves.", "With the P on Si, relaxing moves the nearest atoms: 12 Ni by 0.01 Å inwards. The P stays on the site, and as nearest neighbours has 12 Ni at 2.44 Å. By the cell's stress and the host's bulk modulus, each atom of P would shrink the crystal by 0.4 Å³, or 4% of a mean atom's volume. This state has no moments, and no run started with one on the solute.", "On Ni the P would change the volume by +1.9 Å³, and has 8 Ni at 2.34 Å and 4 Si at 2.62 Å.", "No site between the atoms was calculated. Each cell was relaxed again after the P had been pushed 0.3 Å off its place, so that no symmetry could hold it. That gained no more than 0.02 eV. A lower form may still have been missed. Zero-point motion and the entropy of vibrations are left out.", "The remaining notes are on the crystal's structure and ground state.", "Learned potentials relaxed some other structures of this formula and put them higher, and DFT didn't calculate them, so one may still be lower."]}, "run_times": {"this_property": ["Choice of a supercell: 2 s on 16 vCPUs (Intel Xeon).", "r²SCAN single point (4 atoms, 3,456 k-points): 8 s on 4 vCPUs (Intel Xeon 6975P-C).", "r²SCAN single point, 2 runs (4 atoms, 3,456 k-points): 8 to 9 s each on 4 vCPUs (AMD EPYC).", "r²SCAN single point, 4 runs (64 atoms): from 25 s (3×3×3 k-mesh, spin-polarised) to 67 s (6×6×6 k-mesh) on 16 vCPUs (AMD EPYC), summing to 2.8 min.", "r²SCAN relaxation in a fixed cell, 6 runs (64 atoms, 3×3×3 k-mesh): from 12 s (4 steps) to 1.8 min (5 steps) on 16 vCPUs (AMD EPYC), summing to 4.7 min.", "Together these used 2.0 vCPU-hours.", "Its runs, timed or not, include those on the perfect crystal, but not any shared ones behind its elements' energies and its competing phases."]}}